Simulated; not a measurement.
{"formula": "BiVO4", "space_group": "I4_1/a", "property": "phonon spectrum", "method": {"name": "harmonic phonons by finite displacements in r²SCAN", "program": "The DFT code for the forces and phonopy 4.13 for the interpolation, with our own scripts for the force constants and sums", "known_error": "In our tests of r²SCAN on insulators without moments, the highest optical frequency at Γ, without any longitudinal shift, was typically 1.3% from the measured one (91 crystals) and the entropy at 298 K 1.2% (62), with nine in ten within about 6 and 4%, but one soft polar mode was 30% too low."}, "notes": ["The force constants are from frozen waves at 10 distinct wavevectors, on a superlattice that is at least 14 Å across.", "The LO–TO splitting is from Born charges and ε∞ found by perturbation theory with r²SCAN.", "The optical frequencies at Γ are without the shift of the longitudinal modes.", "The sums over the modes are given whether or not the crystal survives to each temperature, and leave out anharmonicity and thermal expansion.", "An instability between the calculated wavevectors could be missed, as could a weak one to a uniform strain.", "The Debye temperature is that of a Debye spectrum with the same mean frequency, and can lie far from the usual one, which rests on the sound waves.", "The dispersion's lines are in the reciprocal axes of the conventional cell, and run from Γ up to the wave that doubles the primitive cell. At ζ = 0 the longitudinal modes have their shift for that direction.", "Wavevectors q are in the reciprocal axes of the conventional cell.", "The vibrations are calculated without spin–orbit coupling, which can shift them with such heavy atoms.", "The remaining notes are on the crystal's structure and ground state.", "With spin–orbit coupling a gap in r²SCAN is usually too narrow, so it needn't be nearer the real one than the gap without."], "values": {"has_imaginary_modes": false, "highest_frequency_cm-1": 887, "optical_frequencies_at_gamma_cm-1": [56, 56, 62, 63, 100, 100, 129, 138, 138, 142, 142, 223, 265, 265, 274, 275, 340, 340, 344, 352, 386, 393, 393, 421, 453, 704, 704, 707, 707, 715, 742, 814, 825], "highest_longitudinal_frequency_at_gamma_cm-1": 887, "frequencies_at_zone_boundary_cm-1": {"q = (0, 0, 1)": [42, 42, 58, 58, 102, 102, 119, 119, 140, 140, 165, 165, 174, 174, 222, 222, 232, 232, 318, 318, 342, 342, 383, 383, 412, 412, 420, 420, 694, 694, 717, 717, 795, 795, 827, 827], "q = (1/2, 0, 1/2)": [42, 55, 56, 76, 101, 110, 121, 127, 128, 155, 170, 185, 204, 207, 231, 237, 262, 281, 287, 308, 323, 326, 358, 363, 392, 401, 415, 431, 690, 702, 709, 737, 774, 816, 821, 870], "q = (1/2, 1/2, 0)": [44, 44, 71, 71, 90, 90, 121, 121, 160, 160, 174, 174, 190, 190, 210, 210, 240, 240, 293, 293, 341, 341, 386, 386, 395, 395, 427, 427, 709, 709, 721, 721, 793, 793, 818, 818]}, "dispersion_cm-1": {"(ζ, 0, 0)": {"ζ = 0": [0, 0, 0, 56, 56, 62, 63, 100, 129, 138, 138, 139, 142, 223, 242, 265, 265, 274, 275, 340, 344, 352, 356, 386, 393, 393, 421, 453, 704, 707, 707, 715, 742, 814, 825, 887], "ζ = 1/2": [40, 53, 63, 75, 93, 115, 122, 127, 138, 143, 183, 187, 188, 200, 234, 241, 262, 272, 308, 314, 316, 324, 349, 372, 394, 400, 413, 425, 686, 704, 730, 732, 761, 816, 822, 871], "ζ = 1": [42, 42, 58, 58, 102, 102, 119, 119, 140, 140, 165, 165, 174, 174, 222, 222, 232, 232, 318, 318, 342, 342, 383, 383, 412, 412, 420, 420, 694, 694, 717, 717, 795, 795, 827, 827]}, "(ζ, ζ, 0)": {"ζ = 0": [0, 0, 0, 56, 56, 62, 63, 100, 129, 138, 138, 139, 142, 223, 242, 265, 265, 274, 275, 340, 344, 352, 356, 386, 393, 393, 421, 453, 704, 707, 707, 715, 742, 814, 825, 887], "ζ = 1/4": [33, 43, 71, 77, 80, 97, 99, 124, 135, 148, 158, 183, 186, 230, 232, 235, 241, 258, 289, 316, 323, 345, 354, 380, 391, 395, 413, 450, 695, 706, 713, 740, 741, 818, 818, 871], "ζ = 1/2": [44, 44, 71, 71, 90, 90, 121, 121, 160, 160, 174, 174, 190, 190, 210, 210, 240, 240, 293, 293, 341, 341, 386, 386, 395, 395, 427, 427, 709, 709, 721, 721, 793, 793, 818, 818]}, "(0, 0, ζ)": {"ζ = 0": [0, 0, 0, 56, 56, 62, 100, 100, 129, 138, 138, 142, 142, 185, 223, 265, 265, 274, 302, 340, 340, 344, 352, 386, 393, 393, 438, 453, 704, 704, 707, 707, 742, 814, 825, 843], "ζ = 1/2": [31, 31, 57, 57, 68, 90, 111, 111, 131, 131, 147, 160, 160, 174, 225, 247, 247, 256, 316, 328, 328, 358, 358, 380, 404, 404, 431, 440, 698, 698, 713, 713, 761, 818, 818, 838], "ζ = 1": [42, 42, 58, 58, 102, 102, 119, 119, 140, 140, 165, 165, 174, 174, 222, 222, 232, 232, 318, 318, 342, 342, 383, 383, 412, 412, 420, 420, 694, 694, 717, 717, 795, 795, 827, 827]}}, "density_of_states": {"bin_width_cm-1": 50, "percent_of_modes": [5, 10, 12, 10, 10, 6, 8, 10, 8, 0, 0, 0, 0, 3, 9, 2, 7, 1]}, "mean_frequency_cm-1": 344, "mean_frequency_by_element_cm-1": {"Bi": 79, "V": 398, "O": 397}, "debye_temperature_of_the_mean_frequency_K": 660, "widest_gap_cm-1": 231, "branch_groups": [{"branches": 28, "range_cm-1": [0, 453], "kinetic_energy_percent": {"O": 65, "Bi": 21, "V": 14}}, {"branches": 8, "range_cm-1": [684, 887], "kinetic_energy_percent": {"O": 72, "V": 27}}], "zero_point_energy_meV_per_atom": 64.0, "vibrational_free_energy_meV_per_atom": {"50 K": 64, "100 K": 61, "200 K": 48, "298 K": 28, "600 K": -71, "1000 K": -258}, "vibrational_entropy_J_per_K_mol_atoms": {"50 K": 2.7, "100 K": 7.6, "200 K": 16.5, "298 K": 23.5, "600 K": 38.4, "1000 K": 50.6}, "isochoric_heat_capacity_J_per_K_mol_atoms": {"50 K": 4.6, "100 K": 9.7, "200 K": 15.9, "298 K": 19.2, "600 K": 23.0, "1000 K": 24.2}, "isochoric_specific_heat_at_298_K_J_per_g_K": 0.356, "mean_on_site_force_constant_N_per_m": {"Bi": 120, "V": 697, "O": 199}, "rms_displacement_along_one_axis_at_298_K_Å": {"Bi": 0.102, "V": 0.072, "O": 0.099}, "rms_displacement_along_one_axis_at_0_K_Å": {"Bi": 0.036, "V": 0.038, "O": 0.062}, "rms_displacement_by_axis_at_298_K_Å": {"Bi": {"c": 0.111, "perpendicular to c": 0.096}, "V": {"c": 0.082, "perpendicular to c": 0.066}, "O": {"c": 0.1, "perpendicular to c": 0.099}}}, "measured": ["The measured highest Raman-active phonon that isn't an LO mode is 831 cm⁻¹, at room temperature, by Raman scattering, on single crystals and a powder, for the crystal whose published structure has space group C2/c (Pellicer-Porres et al., Physical Review B, 2018).", "A measured frequency includes anharmonicity, which a harmonic one leaves out, and a mode that the measurement doesn't see can lie higher.", "Measured on BiVO4 (C2/c): highest zone-centre phonon 831 cm⁻¹ (295 K, Raman scattering).", "Measured on BiVO4 (monoclinic scheelite (clinobisvanite), C2/c): highest zone-centre phonon 826 cm⁻¹ (powder, Raman spectroscopy).", "Measured on BiVO4 (C2/c): highest zone-centre phonon 820 cm⁻¹ (powder, symmetric V-O stretching, Raman-active modes only, Raman spectroscopy)."], "structure": {"origin_choice": 2, "cell": {"a": 5.121, "c": 11.621}, "sites": [["Bi", "4a", 0, 0.25, 0.125], ["V", "4b", 0, 0.25, 0.625], ["O", "16f", 0.1391, 0.0011, 0.7037]], "relaxed_in": "r²SCAN", "starting_structure": "a measured one from the Crystallography Open Database"}, "ground_state": {"method": "r²SCAN", "program": "dft", "energy_above_hull_meV_per_atom": 0, "magnetic_order": "none"}, "notes_on_the_results": {"notes": ["The zone's boundary is listed only where a wave doubles the cell. The softest mode there has 89% of its kinetic energy on Bi, and moves the atoms mostly perpendicular to c. Bi moves furthest.", "The remaining notes are on the crystal's structure and ground state.", "The crystal's relaxation began in space group C2/c with 12 atoms in the primitive cell, and ended within 0.03 Å of the higher symmetry of space group I4_1/a.", "Without spin–orbit coupling, a wide gap in r²SCAN of an oxide of Bi is typically within about 10% of the measured edge of absorption."]}, "run_times": {"this_property": ["r²SCAN single point (12 atoms, 256 k-points): 13 s on 4 vCPUs (Intel Xeon).", "r²SCAN single point, 98 runs: from 8 s (12 atoms, 256 k-points) to 2.2 min (48 atoms, 64 k-points) on 16 vCPUs, summing to 89 min.", "r²SCAN DFPT permittivity and Born charges with their ground state (12 atoms, 128 k-points, further k-points of its own for the field's response): 12 s on 16 vCPUs (AMD EPYC).", "phonopy, phonon spectrum and thermal properties from given force constants (12 atoms): 6 s on 4 vCPUs (AMD EPYC).", "phonopy, phonon density of states from given force constants (12 atoms): 4 s on 4 vCPUs (AMD EPYC).", "phonopy, phonon dispersion from given force constants (12 atoms): 2 s on 4 vCPUs (AMD EPYC).", "Together these used 24 vCPU-hours."]}}